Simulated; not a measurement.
{"formula": "ZrW2O8", "space_group": "P2_13", "property": "surface energy and band edges", "of": {"face": "(1 1 0)", "termination": "O (out of Zr2W2O5), with O at 0.92 Å, W at 1.42 Å, O at 1.81 Å, O at 1.95 Å, 2 O at 2.38 Å, O at 3.17 Å, Zr2W2O4 (out of Zr2W2O5) at 3.37 Å and O at 4.13 Å beneath it as cut"}, "method": {"name": "r²SCAN on a slab", "program": "dft"}, "notes": ["The cut isn't flat, but goes round some atoms.", "The cut breaks 5.0 Zr–O (2.05 to 2.11 Å) and 1.7 W–O (2.39 Å) bonds per nm², for the two new faces together.", "The slab is bare and stoichiometric. A learned potential (PET-OMat) chose its cut and starting positions, from which r²SCAN relaxed it, with its middle held.", "The values leave out spin–orbit coupling.", "The remaining notes are on the crystal's structure and ground state.", "In a wide-gap oxide of Ti, V, Nb, Ta, Mo or W, the gap in r²SCAN is typically 0 to 15% below the measured edge of absorption, by our tests."], "caution": "Some of these results are doubtful; see the notes after them.", "structure": {"cell": {"a": 9.21}, "sites": [["Zr", "4a", 0.2516, 0.2516, 0.2516], ["W", "4a", 0.5914, 0.5914, 0.5914], ["W", "4a", 0.8497, 0.8497, 0.8497], ["O", "4a", 0.484, 0.484, 0.484], ["O", "4a", 0.7409, 0.7409, 0.7409], ["O", "12b", 0.036, 0.8064, 0.8166], ["O", "12b", 0.0442, 0.3036, 0.188]], "relaxed_in": "r²SCAN", "starting_structure": "a measured one from the Crystallography Open Database", "slab": {"atoms": 132, "thickness_A": 19.5, "surface_cell": {"a": 9.21, "b": 13.02, "gamma": 90.0}}}, "values": {"surface_energy_J_per_m2": null, "ionisation_energy_eV": null, "electron_affinity_eV": null}, "ground_state": {"method": "r²SCAN", "program": "dft", "energy_above_hull_meV_per_atom": 47, "magnetic_order": "none"}, "notes_on_the_results": {"notes": ["More than 3.5 Å below the face, neighbouring atoms move 0.5 Å against each other as the slab relaxes, so it may no longer be a piece of this crystal. So its figures are unreliable, and none is given as a value.", "The remaining notes are on the crystal's structure and ground state.", "Another structure of this formula, one built by analogy with a form of ZrMo₂O₈, in space group C2/m, lies 5 meV per atom below the crystal."], "on_the_method": {"known_error": "None applies, since it gives no value."}}, "run_times": {"this_property": ["The learned potential PET-OMat, first guess at the structure, which DFT may not use (44 atoms): 10 s on 4 vCPUs (Intel Xeon).", "The learned potential PET-OMat, screening and relaxations of candidate slabs, 4 runs: from 4.2 min (at most 128 atoms, 1 face) to 13 min (at most 200 atoms, 5 faces) on 16 vCPUs (AMD EPYC), summing to 27 min.", "r²SCAN relaxation in a fixed cell, 5 runs (4 k-points, cell with vacuum): from 59 s (88 atoms, 9 steps) to 3.9 min (132 atoms, 12 steps) on 16 vCPUs (AMD EPYC), summing to 9.4 min.", "r²SCAN single point, 6 runs (cell with vacuum): from 25 s (88 atoms, 4 k-points) to 99 s (132 atoms, 6 k-points) on 16 vCPUs (AMD EPYC), summing to 5.4 min.", "r²SCAN single point, 3 runs (44 atoms): from 28 s (3×3×3 k-mesh) to 61 s (20 k-points) on 4 vCPUs, summing to 2.3 min.", "r²SCAN single point with band energies, 2 runs (132 atoms, cell with vacuum): 1.8 min (4 k-points, bands at 6 k-points) and 3.7 min (6 k-points, bands at 12 k-points) on 16 vCPUs (AMD EPYC).", "r²SCAN single point with band energies, 2 runs (44 atoms, bands at 1 k-point): 14 s (2×2×2 k-mesh) and 22 s (3×3×3 k-mesh) on 4 vCPUs (AMD EPYC).", "HSE06 single point with band energies (44 atoms, 2×2×2 k-mesh, bands at 1 k-point): 2.1 min on 16 vCPUs (Intel Xeon).", "Together these used 13 vCPU-hours.", "These runs were for 3 cuts of its faces together."]}}